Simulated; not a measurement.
{"formula": "LaAgSe2", "space_group": "P2_1/c", "property": "effective masses", "method": {"name": "r²SCAN+rVV10 without spin–orbit coupling or phonons, as the bare bands' conductivity masses, averaged over each edge's carriers at 300 K", "program": "The DFT code and BoltzTraP2 26.3.1", "known_error": "In our tests against HSE06 with spin–orbit coupling, r²SCAN's mean masses were 8% off for the electrons of 12 semiconductors and 13% off for the holes of nine, which were mostly too light."}, "notes": ["A carrier's mass is the harmonic mean over directions.", "The distance to the next band is the least at one k-point, among the states within 0.1 eV of the edge.", "The remaining notes are on the crystal's structure and ground state.", "r²SCAN+rVV10 puts Cu's and Ag's filled d levels too high, so such a compound's gap is typically 0.6 to 1.1 eV too narrow, and can close."], "values": {"electron_mass_mₑ": 0.37, "electron_masses_by_direction_mₑ": {"at 11° from [101]": 0.25, "along b": 0.35, "at 14° from [10−1]": 0.86}, "electron_density_of_states_mass_mₑ": 0.39, "effective_density_of_conduction_states_at_300_K_per_cm3": 6.2e+18, "conduction_bottom_at": "Γ", "distance_to_the_next_conduction_band_eV": 0.84, "hole_mass_mₑ": 0.45, "hole_masses_by_direction_mₑ": {"along [101]": 0.2, "at 3° from [10−1]": 0.98, "along b": 1.5}, "hole_density_of_states_mass_mₑ": 0.62, "effective_density_of_valence_states_at_300_K_per_cm3": 1.2e+19, "valence_top_at": "Γ", "distance_to_the_next_valence_band_eV": 0.14}, "structure": {"cell": {"a": 7.015, "b": 7.709, "c": 7.458, "beta": 98.64}, "sites": [["Ag", "4e", 0.0821, 0.1635, 0.0457], ["La", "4e", 0.306, 0.5474, 0.2017], ["Se", "4e", 0.104, 0.6057, 0.794], ["Se", "4e", 0.4343, 0.2312, 0.9945]], "relaxed_in": "r²SCAN+rVV10", "starting_structure": "a calculated one from the Alexandria database"}, "ground_state": {"method": "r²SCAN+rVV10", "program": "dft", "energy_above_hull_meV_per_atom": 0, "magnetic_order": "none"}, "run_times": {"this_property": ["r²SCAN+rVV10 single point with band energies, 6 runs (16 atoms, 24 k-points): from 15 s (bands at 44 k-points) to 50 s (bands at 320 k-points) on 16 vCPUs (AMD EPYC), summing to 3.1 min.", "BoltzTraP2, band interpolation and Boltzmann transport (16 atoms, 3 bands, 647 irreducible k-points): 13 s on 4 vCPUs (Intel Xeon).", "Together these used 51 vCPU-minutes."]}}